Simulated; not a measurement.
{"formula": "Ba3CoSb2O9", "space_group": "P6_3/mmc", "property": "band gap", "method": {"name": "HSE06, without phonons or spin–orbit coupling, but for the values that name the coupling", "program": "dft", "known_error": "In our tests on 44 magnetic insulators of 3d metals, HSE06 missed the measured gap, mostly an edge of absorption, by 0.7 eV on average, and was usually too wide."}, "notes": ["Whether the gap is direct is judged in the zone of the magnetic cell, which is twice as large as the crystal's primitive cell and folds its bands.", "Excitations within a partly filled d shell can absorb light far below this gap.", "That is with the moments along c, and is only an estimate, since a magnet's band edges may be other states in the two methods.", "The remaining notes are on the crystal's structure and ground state.", "r²SCAN+U can choose the wrong magnetic order, or give one to a crystal that really has none."], "values": {"band_gap_eV": 3.58, "gap_type": "indirect", "least_direct_gap_eV": 3.62, "band_gap_with_spin_orbit_eV": 3.58, "sizes_of_the_largest_moments_within_atomic_spheres_μB": {"Co": 2.65}}, "measured": ["Measured: ordered moment 1.35 μB (6-layer polytype, for Co, 2.3 K, powder neutron diffraction)."], "structure": {"cell": {"a": 5.868, "c": 14.514}, "sites": [["Ba", "2b", 0, 0, 0.25], ["Ba", "4f", "1/3", "2/3", 0.0877], ["Co", "2a", 0, 0, 0], ["Sb", "4f", "1/3", "2/3", 0.6518], ["O", "6h", 0.5186, 0.0372, 0.25], ["O", "12k", 0.1696, 0.3392, 0.5844]], "relaxed_in": "r²SCAN+U (U = 2.3 eV on Co)", "starting_structure": "a measured one from the Crystallography Open Database"}, "ground_state": {"method": "r²SCAN+U", "program": "dft", "energy_above_hull_meV_per_atom": 0, "band_gap_eV": 2.85, "band_gap_with_spin_orbit_eV": 2.85, "magnetic_order": "antiferromagnetic"}, "notes_on_the_results": {"notes": ["Spin–orbit coupling doesn't change the gap in r²SCAN+U on this structure, and so is taken not to change HSE06's."]}, "run_times": {"this_property": ["HSE06 single point with band energies (60 atoms, 6 k-points, bands at 1 k-point, spin-polarised): 78 s on 32 vCPUs (AMD EPYC)."]}}